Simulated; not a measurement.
{"material": "amorphous La₈₂Al₁₈ oxynitride with 22% N", "family": "amorphous high-κ oxides", "design": {"base": "La", "second": "Al", "second_percent": 18, "third": null, "third_percent": 0, "fourth": null, "fourth_percent": 0, "nitrogen": 22}, "nominal_atomic_percent": {"Al": 7.66, "La": 34.87, "N": 12.64, "O": 44.83}, "method": "One cell of this glass, which learned potentials quenched from the melt and DFT then relaxed. One cell's values scatter about the glass's. Springs kept the hot anions from pairing. So fast a quench leaves more disorder than a real glass has, and the composition may really crystallise or unmix. VASP then calculated the cells in r²SCAN+rVV10 at one k-point, without spin. A cell counts as relaxed if no force is over 0.15 eV/Å. A learned potential proposes how the ions follow a strain or a field, and directions in which it slides are pinned. That can leave one cell's modulus a fifth too high. The moduli are Voigt's averages, an upper bound. Neighbours are counted within 1.32 times the cation's usual distance to its three nearest anions, and their means are over the cations. The mean bond length averages each kind of bond's median. The formation energy is from the elements' crystals and molecules, whose runs had their own cutoff and k-meshes, with no correction. The electrons' responses are plain r²SCAN's. The spectrum is of independent electrons on a finer mesh, with the empty bands raised by HSE06's shift. Tauc's line is fitted where α is 30,000 to 200,000 per cm, and no gap is given where it ends well below the cells' lowest transitions. The index is at 633 nm, from ε∞ in a finite field, with that spectrum's dispersion.", "check_against_measurements": {"summary": "Against measurements on dense films and bulk glasses of oxides and oxynitrides, this method's mean error, and its root-mean-square error in a change, were: density 1% low and 5% (45 cases); Young's modulus 18% low and 21% (29 cases); index 1% high and 3% (34 cases); dielectric constant κ 3% low and 37% (76 cases); Tauc gap 13% low and 23% (31 cases, and 1 with no value). Over amorphous materials of all sorts, they were 1% high and 2% for 50 bond lengths, and 1% high and 13% for 53 coordination numbers. No formation energy or thermal conductivity was compared.", "properties": {"density": {"bar": "met", "least_change_taken_as_resolved": "12%"}, "Young's modulus": {"bar": "missed, with an error in a change of 21% (23% among films), against a bar of 11% and 64% for predicting no change", "least_change_taken_as_resolved": "26%"}, "refractive index": {"bar": "missed, with an error in a change of 4.1% among films, against a bar of 3.5% and 19% for predicting no change", "least_change_taken_as_resolved": "7%"}, "dielectric constant κ": {"bar": "missed, with an error in a change of 37% (45% among films), against a bar of 15% and 90% for predicting no change", "least_change_taken_as_resolved": "57%"}, "Tauc gap": {"bar": "missed, with an error in a change of 23%, against a bar of 9% and 39% for predicting no change", "least_change_taken_as_resolved": "26%"}, "mean bond length": {"bar": "missed, with an error in a change of 2.7% among films, against a bar of 2% and 22% for predicting no change", "least_change_taken_as_resolved": "4%"}, "mean coordination number": {"bar": "missed, with an error in a change of 13% (15% among films), against a bar of 10% and 69% for predicting no change", "least_change_taken_as_resolved": "17%"}}}, "known_limit": "In the comparison with measurements, five of nine films with much La or Zr had a calculated κ of 1.6 to 1.8 times the measured one, though two of LaLuO₃ had a third too little. So a rise in κ that comes from adding either may not be real.", "atoms_in_the_cell": {"Al": 8, "La": 35, "N": 13, "O": 45}, "density_g_per_cm3": 5.731, "youngs_modulus_gpa": 67.38, "mean_coordination": 5.605, "mean_bond_length_angstrom": 2.374, "formation_energy_ev_per_atom": -3.037, "static_dielectric_constant": 27.828, "refractive_index": 2.181, "tauc_gap_ev": 3.397, "bulk_modulus_gpa": 66.983, "shear_modulus_gpa": 25.286, "electronic_dielectric_constant": 4.515, "hse06_gap_between_levels_at_gamma_ev": 3.075, "failures": [], "structure_from_the_learned_potential": {"cubic_cell_side_angstrom": 12.005, "positions_angstrom": {"Al": [[8.77, 10.345, 4.611], [8.876, 4.092, 11.847], [6.892, 2.445, 6.893], [6.749, 5.51, 5.495], [1.557, 11.953, 0.956], [0.102, 6.787, 1.704], [9.93, 8.19, 1.369], [11.337, 8.682, 8.537]], "La": [[5.767, 9.834, 4.901], [7.942, 1.108, 3.313], [0.814, 0.36, 9.007], [5.825, 3.68, 0.533], [4.488, 0.399, 7.633], [8.84, 7.654, 6.367], [0.31, 8.903, 11.546], [10.101, 2.752, 8.933], [5.802, 8.385, 8.645], [3.092, 9.005, 2.493], [9.632, 4.84, 2.885], [2.728, 5.385, 2.439], [4.752, 0.344, 1.943], [4.874, 3.019, 4.574], [9.395, 7.199, 10.252], [11.987, 4.901, 11.462], [7.498, 10.126, 1.097], [2.184, 11.945, 4.541], [3.509, 6.325, 11.007], [3.973, 10.74, 10.825], [10.107, 0.833, 11.992], [2.284, 8.961, 8.092], [0.221, 7.835, 4.7], [4.03, 4.12, 8.299], [1.681, 3.114, 6.078], [3.962, 6.781, 5.696], [2.653, 2.509, 11.057], [10.437, 1.67, 5.66], [0.469, 5.662, 8.095], [8.939, 11.164, 8.043], [0.658, 2.553, 2.572], [6.566, 6.628, 2.579], [11.235, 10.667, 2.863], [6.759, 1.032, 10.411], [7.159, 5.074, 8.837]], "N": [[1.686, 6.992, 0.763], [2.493, 0.867, 2.232], [9.556, 8.984, 8.434], [5.843, 11.035, 9.379], [10.109, 9.909, 0.666], [11.813, 7.308, 9.737], [0.569, 1.613, 4.673], [6.228, 4.137, 6.615], [7.382, 10.654, 3.338], [2.434, 5.363, 6.846], [10.683, 6.717, 0.508], [9.756, 11.851, 4.369], [8.147, 5.915, 4.376]], "O": [[9.02, 5.989, 8.046], [6.507, 7.041, 6.522], [7.078, 7.093, 10.023], [10.874, 0.465, 7.748], [11.414, 8.229, 2.496], [5.839, 2.386, 2.582], [3.462, 1.499, 5.816], [1.969, 0.183, 11.242], [7.881, 4.816, 1.139], [11.812, 2.072, 10.39], [2.38, 7.232, 3.977], [0.186, 8.072, 7.049], [10.19, 3.261, 0.696], [9.587, 2.773, 3.708], [9.981, 9.005, 4.644], [2.798, 11.114, 8.474], [5.3, 5.39, 4.318], [7.892, 0.517, 0.864], [1.612, 10.195, 1.066], [6.431, 1.376, 5.539], [7.586, 3.325, 10.869], [8.559, 2.238, 7.318], [9.753, 4.765, 10.445], [5.9, 2.07, 8.384], [4.945, 10.21, 0.868], [0.082, 5.492, 2.926], [11.653, 3.513, 7.331], [1.166, 9.834, 4.101], [9.035, 0.647, 9.952], [0.36, 9.99, 9.24], [2.755, 2.026, 8.645], [2.599, 3.643, 3.915], [4.769, 6.227, 8.78], [1.854, 4.88, 9.923], [7.864, 9.968, 6.143], [4.458, 4.082, 10.675], [8.221, 7.965, 1.68], [4.72, 5.692, 1.106], [4.193, 8.963, 6.761], [4.757, 1.328, 11.76], [5.073, 8.134, 3.584], [1.733, 3.821, 0.788], [4.083, 10.857, 3.718], [11.908, 0.491, 1.393], [3.605, 8.562, 9.976]]}}, "structure_relaxed_by_dft": {"cubic_cell_side_angstrom": 12.01, "positions_angstrom": {"Al": [[8.774, 10.346, 4.641], [8.884, 4.09, 11.844], [6.894, 2.442, 6.889], [6.767, 5.503, 5.483], [1.54, 11.952, 0.956], [0.106, 6.805, 1.72], [9.942, 8.214, 1.362], [11.337, 8.672, 8.563]], "La": [[5.775, 9.825, 4.905], [7.926, 1.099, 3.333], [0.819, 0.37, 9.018], [5.831, 3.673, 0.521], [4.494, 0.384, 7.616], [8.871, 7.648, 6.381], [0.326, 8.895, 11.562], [10.117, 2.756, 8.956], [5.821, 8.409, 8.634], [3.095, 9.016, 2.501], [9.639, 4.831, 2.876], [2.745, 5.411, 2.463], [4.743, 0.337, 1.933], [4.875, 3.028, 4.571], [9.387, 7.196, 10.273], [12.009, 4.914, 11.476], [7.502, 10.139, 1.097], [2.181, 11.945, 4.536], [3.516, 6.324, 11.018], [3.952, 10.756, 10.833], [10.1, 0.832, 0.012], [2.287, 8.956, 8.104], [0.233, 7.834, 4.705], [3.991, 4.142, 8.309], [1.69, 3.11, 6.079], [3.98, 6.772, 5.728], [2.631, 2.514, 11.07], [10.43, 1.703, 5.651], [0.441, 5.668, 8.096], [8.997, 11.164, 8.029], [0.674, 2.554, 2.579], [6.58, 6.64, 2.56], [11.224, 10.675, 2.895], [6.772, 1.014, 10.387], [7.157, 5.061, 8.815]], "N": [[1.702, 7.018, 0.793], [2.491, 0.858, 2.229], [9.55, 8.972, 8.459], [5.823, 11.026, 9.366], [10.115, 9.95, 0.69], [11.822, 7.3, 9.751], [0.562, 1.612, 4.698], [6.226, 4.14, 6.606], [7.404, 10.638, 3.355], [2.407, 5.36, 6.839], [10.706, 6.736, 0.513], [9.744, 11.866, 4.421], [8.167, 5.913, 4.366]], "O": [[9.032, 5.96, 8.048], [6.53, 7.038, 6.505], [7.076, 7.07, 10.007], [10.9, 0.493, 7.748], [11.415, 8.241, 2.506], [5.821, 2.392, 2.568], [3.459, 1.51, 5.822], [1.945, 0.173, 11.248], [7.887, 4.826, 1.122], [11.861, 2.116, 10.397], [2.395, 7.248, 4.004], [0.138, 8.066, 7.055], [10.186, 3.246, 0.686], [9.591, 2.746, 3.672], [9.989, 9.016, 4.654], [2.762, 11.112, 8.409], [5.305, 5.394, 4.315], [7.873, 0.515, 0.877], [1.622, 10.204, 1.072], [6.443, 1.387, 5.523], [7.612, 3.3, 10.868], [8.559, 2.253, 7.34], [9.768, 4.78, 10.46], [5.91, 2.058, 8.37], [4.941, 10.216, 0.855], [0.076, 5.513, 2.939], [11.649, 3.523, 7.321], [1.166, 9.843, 4.106], [9.058, 0.625, 9.969], [0.34, 9.992, 9.249], [2.761, 2.009, 8.68], [2.594, 3.647, 3.903], [4.731, 6.263, 8.737], [1.867, 4.885, 9.929], [7.866, 9.952, 6.165], [4.477, 4.091, 10.673], [8.23, 7.959, 1.611], [4.742, 5.691, 1.115], [4.208, 8.967, 6.766], [4.759, 1.303, 11.741], [5.089, 8.143, 3.562], [1.744, 3.844, 0.802], [4.098, 10.882, 3.745], [11.912, 0.489, 1.404], [3.571, 8.577, 10.012]]}}, "run_times": ["melt and quench on the learned potential PET-MAD-S 1.6 (with VASP's single points, to correct its pressure), 6 runs (99 to 101 atoms): 5,460 to 7,966 s each on 4 vCPUs (AMD EPYC).", "r²SCAN+rVV10 relaxation in VASP, 6 runs (99 to 101 atoms): 488 to 1,892 s each on 16 vCPUs (AMD EPYC, Intel Xeon).", "r²SCAN response to a field in VASP, 4 runs (99 to 101 atoms): 3,264 to 10,540 s each on 16 vCPUs (AMD EPYC).", "r²SCAN response to a field in VASP (again, by damped steps, as the Born charges had missed their sum rule) (101 atoms): 3,063 s on 16 vCPUs (Intel Xeon).", "r²SCAN+rVV10 force constants in VASP, 4 runs (99 to 101 atoms): 1,080 to 3,743 s each on 16 vCPUs (AMD EPYC, Intel Xeon).", "r²SCAN+rVV10 elastic constants in VASP, 6 runs (99 to 101 atoms): 2,019 to 7,042 s each on 16 vCPUs (AMD EPYC).", "HSE06 levels in VASP, 4 runs (99 to 101 atoms): 434 to 574 s each on 16 vCPUs (AMD EPYC, Intel Xeon).", "r²SCAN optical spectrum in VASP, 4 runs (99 to 101 atoms): 1,564 to 2,718 s each on 16 vCPUs (AMD EPYC)."]}